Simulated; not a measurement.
{"formula": "Eu", "space_group": "P4/nmm", "property": "the elastic constants, and the bulk, shear and Young's moduli", "method": {"name": "small strains, starting from the crystal as relaxed in RPBE", "program": "our DFT code", "run_in": "RPBE", "as_run": ["Our DFT code strained the relaxed crystal, in RPBE."], "in_general": "The cell is strained slightly along each independent direction, its atoms are relaxed, and the elastic constants are read from the stresses, in the ground state's own method and magnetic order. The moduli are Hill's means for a dense polycrystal at 0 K. They say how a perfect crystal gives at first, and nothing of when it yields or breaks. Our DFT code, VASP or ABINIT gives the forces and stresses, and our own scripts fit the constants to them. Outside our DFT code they also relax the atoms, and they correct VASP's stress for its cutoff."}, "notes": ["Our DFT code strained the relaxed crystal, in RPBE."], "caution": "Some of these results are doubtful; see the notes after them.", "values": {"bulk_modulus_in_GPa": 12, "shear_modulus_in_GPa": 8, "Young's_modulus_in_GPa": 20}, "structure": {"origin_choice": 2, "cell": {"a": 3.992, "c": 5.743}, "sites": [["Eu", "2c", 0.25, 0.25, 0.2382]], "relaxed_in": "RPBE", "starting_structure": "a measured one from the Crystallography Open Database"}, "notes_on_the_results": {"notes": ["Elastic constants in GPa (atoms relaxed under strains of about 2%, x along a and y in the plane of a and b): C₁₁ = 26.3, C₁₂ = 1.5, C₁₃ = 8.9, C₃₃ = 18.0, C₄₄ = 15.7, C₆₆ = 2.2.", "A polycrystal, by Hill's mean: bulk modulus 12.1 GPa, shear modulus 7.9 GPa, Young's modulus 19.6 GPa, Poisson's ratio 0.23. The crystal is so anisotropic that the mean is only a rough guide, since Reuss's and Voigt's bounds put the shear modulus between 5.8 and 10.1 GPa."]}, "run_times": {"this_calculation": ["Our DFT code, RPBE relaxation in a fixed cell for the elastic constants, 5 runs (4 atoms, 2,527 k-points, spin-polarised): from 27 s (2 steps) to 2.1 min (3 steps) on 16 vCPUs, summing to 5.3 min."]}}